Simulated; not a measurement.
{"film": "Pt", "face": "Pt(111)", "precursor": "Pt(acac)2", "co_reactants": ["O2", "NH3"], "abbreviations": {"Hacac": "acetylacetone (enol), C5H8O2", "acac": "acetylacetonate, C5H7O2"}, "about": "A calculated cycle of thermal atomic layer deposition (ALD), in growth on one face of the film itself, so it says nothing of nucleation on another material. Its values are calculated, and use a measurement only where they say so. The precursor and the process may never have been tried, and volatility wasn't calculated. * marks an adsorbed species, (g) a gas and (s) a solid. Formulas show which atoms are joined, and no multiple bonds.", "caveat": "In rev-vdW-DF2's tests of this slab with Cl, CO and an adatom, a finer k-mesh than the energies' moved an energy of adsorption by up to 0.02 eV (1.5%), a wider cell (where the site was the same) by 0.03 eV (1.7%), and more held layers by 0.04 eV (2.7%), where the percentages are of those energies' mean size.", "series": ["Thermal ALD on Pt(111) with O2 and then NH3, in which the metal's precursor changes", "Thermal ALD on Pt(111) from Pt(acac)2, in which the co-reactant changes", "Thermal ALD from Pt(acac)2 and O2 and then NH3, in which the film or its face changes"], "conditions": "Pt(acac)2 at 10 Pa for 2 s, then O2 at 100 Pa for 10 s, then NH3 at 100 Pa for 10 s, each followed by 5 s in vacuum.", "method": {"slab": "The slab was cut from the crystal at rev-vdW-DF2's lattice (a = 3.954 Å), and is 6.8 Å thick, with its lowest 50% of atoms held.", "dft": "Plane-wave PAW DFT in our DFT code. Each adsorbed fragment and each step was calculated alone on a slab about 11 to 14 Å wide. Learned potentials proposed poses and paths, and rev-vdW-DF2 gave the structures and the adsorbates' harmonic vibrations. r²SCAN+rVV10, optB88-vdW and RPBE are single points on those. optB88-vdW is close kin to rev-vdW-DF2, so their agreement shows little. RPBE has no dispersion, and can leave a molecule unbound on those structures, which acts as a false barrier to its landing, so its kinetics means little for bulky precursors.", "network": "The steps were listed by rule: the loss of each ligand, the scissions of small fragments, chosen transfers of H and of ligands, and the ways to volatile products. A step outside that list may be faster. A metal complex or silane that any of our cycles doses is taken only in the pose in which it lands, even where a step makes it on the face. Some have a form that is lower by 0.2 to about 2 eV, so such a step can be far too slow. A larger ligand breaks down only by the one or two routes that a rough search with the learned potential PET-MAD found easiest, and takes H in one order. That choice matters: for one Ru precursor, adding other cycles' carbon fragments cut the growth 7 to 600 times, and the precursor's own deposition thousands of times.", "rates": "Harmonic transition-state theory, on the adsorbates' own modes less a saddle's lowest, with those under 50 cm⁻¹ raised to that, and ideal gases with their full entropy. There's no tunnelling, and equivalent paths count once. Diffusion and a molecule's landing in its adsorbed state are assumed to have no barrier. An atom joins or leaves a solid, with no barrier, as a bare adatom. On a flat face a lone one usually lies well above the solid, so the last ligand may leave more easily at a real step or island. A metal atom can also do so with one of the face's O, as at a kink, and in a further run with one halogen. Either can give etching, which may or may not be real. Where DFT's layers of a compound film's own elements, or of Al or Zn, gather into islands, atoms also pass straight between those and the solids, which can speed etching as well as growth, though a step's values are a lone adatom's. Other atoms first have to leave theirs.", "simulation": "Our own mean-field rate equations, with 15 sites a nm² and nothing fitted to measurements, ran from the clean face for up to 100 cycles. Residues can go on building up for thousands, so even a growth that isn't marked as still changing may later fall, or stop. By-products never return, one with a metal, Si or B but no C or H leaves no faster than its vapour pressure in that functional allows (where it isn't also a reactant, and the calculated solids and 100 Pa of O2 can make it up; RPBE's is often many powers of ten above the others', and can give false etching), and the face keeps its structure. In a cycle, residues stay on top and block the face, and a solid that their chemical potentials favour is only noted. The precursor was also run by itself, on the steps that all its cycles on this face share, and once more with its metal's carbides, nitrides, oxides and phosphides free to grow and one atomic layer of the film within reach. Any carbon of its own can also become graphite, with no barrier, in a third such run, and in no other. In those three its own O, and its N except on a nitride, are crowded as its other fragments are. No other solid has a surface of its own, so the model can miss the growth of an oxide that ends a real window. The cycles ended sooner only where they repeated exactly, or were very slow to integrate. Any others are marked as still changing if their deposit varied by over 5% plus 0.005 atoms a nm² in the last 30, unless they swing. A swing's mean can depend on the time steps. Bare foreign adatoms that are under 1e-20 a site name no solid, unless the face also holds islands of them, or bare carbon chains.", "crowding": "A fragment's binding weakens as in DFT's layers of it, or of one with the same two or more atoms other than H, and steeply beyond the densest, which a small cell can make too sharp for a large ligand. Any other, and NH3, is raised by the layer's spreading pressure times its van der Waals footprint, and if it's volatile by at most its binding. Any attraction in DFT's layers is left out, unless single atoms gather into islands. A gas with a calculated vapour pressure counts as volatile above 1e-4 Pa, a sharp switch that can itself start or stop the growth. Only this cycle's own layers lend their curves, so another cycle on this face may crowd the same fragment differently. A molecule that may lie on top of the layer takes almost no room, so one that evaporates slowly can pile up past a layer. A metal complex's saddle is raised as its reactants are, and any other by the mean of its two sides. There are no hydrogen bonds between unlike species, so NH3 and H2O are hindered too much. In 5678 of our rev-vdW-DF2 calculations of a fragment or a saddle in a layer of another, made after this rule was chosen, the mean rise was 0.52 eV, and 0.80 eV by this rule, whose mean error was 0.50 eV (77% of the rises' mean size). 40% of those layers were of O, CO, Cl or F, and 75% on pure metals. A full layer can jam, since a step's products need their whole size in it, which can give a false lack of growth. Growth can be very sensitive to those sizes: making one residue 7% smaller cut one cycle's a hundredfold, and giving fragments that differ only in H their own sizes, in place of one, moved some onsets by over 200 K, in several functionals alike. The model also assumes that H crowds only H, that bare metal atoms crowd only each other, that a co-reactant's own O, N, halogen, Si, B, Al or Zn species crowd only each other (but for O beside a halide or oxide precursor), and that all the rest crowd each other. In DFT's layers those groups do crowd each other. The assumption stands in for a real layer's defects and for reactions on top of it, so the groups' amounts can add up to more than a real face holds. One further run has a single group. Where a layer was calculated in two cells, and its lone fragment binds more strongly in the wider one than in the narrower, that gain is left out, as is any smaller repulsion."}, "checks_against_measurements": ["This model missed our pass mark against published processes (70% of each outcome right, and temperatures within 50 K, better than guessing their median and 75% in order). So did an earlier version, whose cases guided its changes. It ran at its own doses, on flat faces, and is fitted to no case, but wasn't built blind to any. Growth counted, self-limited or not, at any temperature that the paper tried, unless one foreign solid stayed favoured. The figures are rev-vdW-DF2's. Its new cases are too few for a pass. Of 6 processes that grew the metal, it grew it in 3, but all of those are just old cases with one more dose. In 6 that grew an oxide or a nitride, it grew no metal, but nothing else either. For 7 precursors, its temperatures of decomposition were a mean 219 K from the published ones (42% of the absolute temperature; +162 K with its sign), or 120 K (23%; +40 K) if their carbon can become graphite, against 85 K for guessing their median. Many of the published ones are only upper bounds, and one is disputed. On the old cases, which are no test of the changes, it grew the metal in 19 of the 24 that did (RPBE in 4, and rev-vdW-DF2 in 2 if every adsorbate crowds every other), and wrongly in 3 of the 11 that didn't. It was off by 78 K (16%; +58 K) in 18 lowest reported temperatures of growth, against 47 K for guessing, and by 267 K (50%; +255 K) in 8 of decomposition, or 126 K (24%; +37 K) with graphite, against 86 K. Temperatures outside 50 to 650 °C count as those ends, and without graphite 9 of the 15 precursors didn't decompose below 650 °C. Most of the processes that grew the metal burn the ligands of Ru, Rh or Ir, and none confirms the model's growth from a chloride, or of a silicide or an aluminide.", "The model also missed our pass mark on published processes for Co, Cu, Ni, Pt, W and four nitrides, with no silicide or aluminide among them. They were listed beforehand, but the model was then changed after runs on closely related cycles, and a few weren't calculated. In rev-vdW-DF2 it grew the metal in 13 of 15 that did (7 if every adsorbate crowds every other, and 4 in RPBE), though two of those were only a Cu precursor's own decomposition. The count stayed at 13 until more of nitrogen's steps were added, which made it 14, but that came after these results had been seen, so the gain is no test. It grew the metal in just 2 of 12 more that had been set aside as poorer tests. It grew a conducting nitride in 2 of 10 that did, and only from 450 °C. Of 28 that gave an oxide, another nitride or nothing, it wrongly grew the conductor in 11 (4 with that crowding), and nothing in 14. With O₂ or O₃ as the only co-reactant, all 12 processes of Co, Cu, Ni and W really gave oxides, but it gave the metal in 7. It was off by a mean 122 K (23% of the absolute temperature; +89 K with its sign) in 11 lowest reported temperatures of growth, most of all on the nitrides, against 79 K for guessing their median. In 11 temperatures of decomposition, many only bounds and none on Cu or Ni, it was off by 264 K (51%; +264 K), or 135 K (26%; +84 K) with graphite, against 66 K. Those figures count as 650 °C the 2 that didn't grow below that, and the 7 that didn't decompose (1 with graphite).", "Against the tabulated enthalpies of 26 whole reactions of 12 precursors (halides, carbonyls and RuO₄), for each molecule of precursor, the mean absolute error was 1.57 eV (47% of the mean size) in rev-vdW-DF2, 1.59 (47%) in r²SCAN+rVV10, 1.94 (57%) in optB88-vdW and 1.76 (52%) in RPBE. Every one was too far uphill in every method, so the methods' spread doesn't show this error. VASP repeated three of them in all but RPBE, and was a further 0.05 to 0.36 eV uphill (2% to 13% of the error). In rev-vdW-DF2, 93 differences between them of over 0.3 eV (5.1 on average) were 15% off, and 95% had the right sign. So rev-vdW-DF2 missed our pass mark (0.5 eV and 15%). For 3 that burn two precursors' ligands, the mean absolute error was 5.53 eV (8.9% of the mean size) in rev-vdW-DF2, 4.46 (7.1%) in r²SCAN+rVV10, 5.67 (9.1%) in optB88-vdW and 4.88 (7.8%) in RPBE. So rev-vdW-DF2 missed our pass mark (the same).", "Against 15 barriers of small molecules on Ru, Rh, Ir and NiAl, derived from measurements (three are those of functionals that match molecular beams, one of them RPBE), the mean absolute error was 0.41 eV (46% of the mean size) in rev-vdW-DF2, 0.50 (55%) in r²SCAN+rVV10, 0.35 (39%) in optB88-vdW and 0.16 (18%) in RPBE. On average rev-vdW-DF2 put the 7 from the gas 0.56 eV (77%) too low, the 5 splittings on the surface 0.29 eV (31%) too low and the 3 recombinations 0.28 eV (22%) too high. In rev-vdW-DF2, 29 differences between them of over 0.2 eV (0.87 on average) were 58% off, and 86% had the right sign. So rev-vdW-DF2 missed our pass mark (0.2 eV and 25%, with differences under 50% off and 85% right in sign). RPBE met it. Trends between faces are barely tested. No measured case had a halogen, a precursor or a large ligand, or was on Mo or a silicide.", "Against 9 binding energies of H, O and small molecules on Ru, Rh and Ir, derived from measurements, the mean absolute error was 0.33 eV (29% of the mean size) in rev-vdW-DF2, 0.49 (43%) in r²SCAN+rVV10, 0.33 (29%) in optB88-vdW and 0.29 (25%) in RPBE. In rev-vdW-DF2, all of them were too strong. RPBE's error is mostly that of NH₃ and two alkanes, which it binds too weakly or not at all. In rev-vdW-DF2, 7 differences between them of over 0.2 eV (0.61 on average) were 25% off, and 100% had the right sign. So rev-vdW-DF2 missed our pass mark (0.2 eV and 25%, with differences under 50% off and 85% right in sign). Trends between faces are barely tested. No measured case had a halogen, a precursor or a large ligand, or was on Mo or a compound."], "this_network": {"fragments": 82, "steps": {"with a saddle": 150, "with no saddle on their lowest proposed path": 2, "with an estimated top": 4, "left out for want of a value": 1}, "layers": 17, "left_out": ["CH3OH* → CH3* + OH*"]}, "how_steps_are_given": "Each functional's list is the reaction energy and the barrier (electronic, in eV), and log10 of the rate constant per second at 200, 300 and 400 °C. All are for the bare face, and count from reactants that lie apart, so crowding changes them. A rate is the constant times each reactant's coverage, and a landing's is for one site at its dose's pressure. The bonds and the prefactor are rev-vdW-DF2's, and the prefactor goes with the electronic barrier at 300 °C. The lists of fastest steps rank only scissions, chosen transfers and desorption, and not additions or most other reverse steps, which may be faster.", "cycle": {"simulation": "rev-vdW-DF2's at 325 °C", "outcome": "self-limited growth", "its last cycle's balance for each Pt atom, to two figures, without traces but with side reactions, which an endless supply of gas can make huge": "Pt(acac)2(g) + 4 O2(g) + 2.8 NH3(g) → Pt(s) + 0.32 Hacac(g) + 2.5 CO2(g) + 2.5 HCN(g) + 3.4 CO(g) + 5.7 H2(g) + 0.18 N2(g) + 3 H2O(g)", "route": "One closed route along that cycle's net flows, for one unit of Pt. Others run beside it, so its net reaction needn't be the balance. On balance this route takes up no NH3.", "net": {"reaction": "Pt(acac)2(g) + 6 O2(g) → Pt(s) + 6 CO2(g) + 4 CO(g) + 7 H2(g)", "electronic energy, and free energy at 200, 300 and 400 °C with each gas at 1 bar, in eV": {"rev-vdW-DF2": [-18.45, -26.21, -27.52, -28.84], "r²SCAN+rVV10": [-17.32, -25.08, -26.39, -27.72], "optB88-vdW": [-18.77, -26.53, -27.84, -29.16], "RPBE": [-19.11, -26.87, -28.18, -29.5]}, "agreement": "The functionals agree on the sign at 300 °C, where they differ by up to 1.79 eV, or 7% of its mean size.", "by_other_methods": {"about": "Enthalpy at 298 K, partly from measurement. The gases and the solid's free atoms are in each method, in Gaussians, with rev-vdW-DF2's vibrations. The atoms condense by their elements' measured enthalpies of sublimation (CRC Handbook, 2000), and a compound forms from its elements in rev-vdW-DF2. It has no spin–orbit coupling, whose lowering of a heavy atom would put deposition further downhill. No rate or simulation uses it. Against the tabulated enthalpies of 12 reductions of gaseous halides and oxides by H₂, the mean absolute error was 0.46 eV (20% of the mean size) in ωB97M-V, 0.55 (23%) in ωB97M(2) and 0.35 (15%) in CCSD(T). So ωB97M-V missed our pass mark (0.5 eV and 15%). On the 26 reactions by which the slabs' methods were checked, the mean absolute error was 0.72 eV (21% of the mean size) in ωB97M-V, 0.85 (25%) in ωB97M(2) and 0.32 (9.4%) in CCSD(T). On the 3 that burn ligands, the mean absolute error was 1.68 eV (2.7% of the mean size) in ωB97M-V, 1.68 (2.7%) in ωB97M(2) and 0.32 (2.1%) in CCSD(T) (on the 1 that gave a value). No scored case had Rh or Ir.", "enthalpy_at_25_°C_eV": {"CCSD(T)": -22.73, "ωB97M-V": -22.06, "ωB97M(2)": -22.07}}}, "doses": [{"dose": "Pt(acac)2", "sum": "Pt(acac)2(g) → Pt(s) + 4 CO(g) + 7 H2(g) + 6 C*", "steps": [{"step": "Pt(acac)2(g) → Pt(acac)2*", "rev-vdW-DF2": [-2.47, 0.0, 3.6, 3.6, 3.5], "r²SCAN+rVV10": [-3.2, 0.0, 3.6, 3.6, 3.5], "optB88-vdW": [-2.62, 0.0, 3.6, 3.6, 3.5], "RPBE": [0.64, 0.64, -11.1, -9.8, -8.8]}, {"step": "Pt(acac)2* → Pt(CH3C(O)CHC(CH2)O)(acac)* + H*", "rev-vdW-DF2": [-0.35, 0.69, 6.0, 7.0, 7.7], "r²SCAN+rVV10": [-0.57, 0.59, 7.0, 7.9, 8.5], "optB88-vdW": [-0.18, 0.86, 4.1, 5.5, 6.5], "RPBE": [0.06, 1.07, 1.9, 3.7, 4.9], "bonds_at_the_saddle": "C–H 1.46 Å", "log10_prefactor": 13.1}, {"step": "Pt(CH3C(O)CHC(CH2)O)(acac)* → Pt(acac)* + CH3C(O)CHC(CH2)O*", "note": "Its top is the highest of several saddles.", "rev-vdW-DF2": [0.57, 1.1, 4.0, 6.0, 7.4], "r²SCAN+rVV10": [0.66, 1.15, 3.4, 5.5, 7.0], "optB88-vdW": [0.58, 1.09, 4.1, 6.1, 7.5], "RPBE": [-0.47, 0.61, 9.2, 10.3, 11.1], "bonds_at_the_saddle": "Pt–O 3.10 Å", "log10_prefactor": 15.7}, {"step": "Pt(acac)* → Pt(CH3C(O)CHC(CH2)O)* + H*", "rev-vdW-DF2": [-0.24, 0.79, 4.6, 5.8, 6.6], "r²SCAN+rVV10": [-0.56, 0.58, 6.8, 7.6, 8.1], "optB88-vdW": [-0.11, 0.93, 3.1, 4.6, 5.6], "RPBE": [0.76, 1.76, -5.8, -2.8, -0.7], "bonds_at_the_saddle": "C–H 1.45 Å", "log10_prefactor": 12.7}, {"step": "Pt(CH3C(O)CHC(CH2)O)* → Pt* + CH3C(O)CHC(CH2)O*", "rev-vdW-DF2": [0.56, 0.97, 3.5, 5.2, 6.5], "r²SCAN+rVV10": [0.46, 1.0, 3.2, 5.0, 6.3], "optB88-vdW": [0.63, 1.0, 3.1, 5.0, 6.3], "RPBE": [0.55, 0.95, 3.7, 5.4, 6.6], "bonds_at_the_saddle": "Pt–O 3.02 Å", "log10_prefactor": 13.8}, {"step": "CH3C(O)CHC(CH2)O* → CH2C(O)CHC(CH2)O* + H*", "times": "2", "rev-vdW-DF2": [-0.08, 0.82, 5.0, 6.2, 7.1], "r²SCAN+rVV10": [-0.27, 0.74, 5.9, 7.0, 7.8], "optB88-vdW": [0.04, 0.94, 3.7, 5.2, 6.2], "RPBE": [0.34, 1.2, 0.9, 2.9, 4.3], "bonds_at_the_saddle": "C–H 1.45 Å", "log10_prefactor": 13.4}, {"step": "CH2C(O)CHC(CH2)O* → CH2C(O)CHC(CH)O* + H*", "times": "2", "rev-vdW-DF2": [0.14, 0.85, 5.7, 7.0, 8.0], "r²SCAN+rVV10": [0.17, 0.95, 4.7, 6.2, 7.4], "optB88-vdW": [0.23, 0.93, 4.9, 6.4, 7.5], "RPBE": [-0.01, 0.68, 7.5, 8.6, 9.4], "bonds_at_the_saddle": "C–H 1.53 Å", "log10_prefactor": 14.6}, {"step": "CH2C(O)CHC(CH)O* → CH2C(O)CHCO* + CH*", "times": "2", "rev-vdW-DF2": [-0.7, 0.82, 5.0, 6.4, 7.4], "r²SCAN+rVV10": [-0.83, 0.81, 5.1, 6.5, 7.5], "optB88-vdW": [-0.67, 0.91, 4.1, 5.6, 6.8], "RPBE": [-0.7, 0.93, 3.8, 5.4, 6.5], "bonds_at_the_saddle": "C–C 1.84 Å", "log10_prefactor": 13.6}, {"step": "CH2C(O)CHCO* → CH2C(CH)O* + CO*", "times": "2", "rev-vdW-DF2": [-0.48, 0.91, 5.0, 6.7, 7.9], "r²SCAN+rVV10": [-0.47, 1.04, 3.7, 5.6, 6.9], "optB88-vdW": [-0.45, 0.88, 5.4, 7.0, 8.1], "RPBE": [-0.73, 0.64, 7.9, 9.1, 9.9], "bonds_at_the_saddle": "C–C 2.17 Å", "log10_prefactor": 14.7}, {"step": "CH2C(CH)O* → CH2C(C)O* + H*", "times": "2", "rev-vdW-DF2": [-0.04, 0.49, 9.2, 9.9, 10.4], "r²SCAN+rVV10": [-0.17, 0.42, 10.0, 10.6, 11.0], "optB88-vdW": [0.06, 0.59, 8.1, 9.0, 9.6], "RPBE": [0.03, 0.58, 8.2, 9.1, 9.7], "bonds_at_the_saddle": "C–H 1.48 Å", "log10_prefactor": 14.2}, {"step": "CH2C(C)O* → CH2CO* + C*", "times": "2", "rev-vdW-DF2": [-0.34, 0.68, 6.0, 7.3, 8.1], "r²SCAN+rVV10": [-0.52, 0.62, 6.6, 7.7, 8.5], "optB88-vdW": [-0.31, 0.73, 5.4, 6.7, 7.7], "RPBE": [-0.22, 0.82, 4.5, 6.0, 7.1], "bonds_at_the_saddle": "C–C 1.99 Å", "log10_prefactor": 13.2}, {"step": "CH2CO* → CHCO* + H*", "times": "2", "rev-vdW-DF2": [-0.06, 0.71, 6.5, 7.6, 8.4], "r²SCAN+rVV10": [-0.18, 0.64, 7.2, 8.2, 8.9], "optB88-vdW": [0.07, 0.83, 5.2, 6.5, 7.5], "RPBE": [0.08, 0.85, 5.0, 6.4, 7.4], "bonds_at_the_saddle": "C–H 1.49 Å", "log10_prefactor": 13.8}, {"step": "CHCO* → CO* + CH*", "times": "2", "rev-vdW-DF2": [-1.0, 0.75, 6.0, 7.4, 8.3], "r²SCAN+rVV10": [-1.16, 0.69, 6.7, 7.9, 8.8], "optB88-vdW": [-0.95, 0.79, 5.6, 7.0, 8.0], "RPBE": [-0.95, 0.76, 5.9, 7.3, 8.2], "bonds_at_the_saddle": "C–C 1.87 Å", "log10_prefactor": 13.9}, {"step": "CO* → CO(g)", "times": "4", "rev-vdW-DF2": [1.92, 1.92, -3.7, -0.2, 2.2], "r²SCAN+rVV10": [2.15, 2.15, -6.1, -2.2, 0.5], "optB88-vdW": [1.82, 1.82, -2.6, 0.7, 2.9], "RPBE": [1.41, 1.41, 1.8, 4.3, 6.0], "log10_prefactor": 16.7}, {"step": "CH* → C* + H*", "times": "4", "rev-vdW-DF2": [0.46, 1.2, 1.6, 3.6, 5.1], "r²SCAN+rVV10": [0.29, 1.1, 2.6, 4.5, 5.8], "optB88-vdW": [0.55, 1.3, 0.5, 2.8, 4.4], "RPBE": [0.61, 1.36, -0.1, 2.2, 3.9], "bonds_at_the_saddle": "C–H 1.54 Å", "log10_prefactor": 14.2}, {"step": "2 H* → H2*, with no saddle by assumption", "times": "7", "note": "Many starts of H2* fell apart as they relaxed on the learned potential PET-MAD, so the simulation lets it split and rejoin with no saddle, beside any path that has one. DFT didn't test that.", "reaction_energy_eV": {"rev-vdW-DF2": 0.86, "r²SCAN+rVV10": 1.13, "optB88-vdW": 0.69, "RPBE": 0.65}}, {"step": "H2* → H2(g)", "times": "7", "rev-vdW-DF2": [0.06, 0.06, 11.6, 11.6, 11.5], "r²SCAN+rVV10": [0.08, 0.08, 11.4, 11.4, 11.3], "optB88-vdW": [0.07, 0.07, 11.5, 11.5, 11.4], "RPBE": [-0.04, 0.0, 12.7, 12.4, 12.3], "log10_prefactor": 12.1}, {"step": "Pt* → Pt(s)", "reaction_energy_eV": {"rev-vdW-DF2": -1.16, "r²SCAN+rVV10": -1.13, "optB88-vdW": -1.11, "RPBE": -1.03}}]}, {"dose": "O2", "sum": "6 O2(g) + 6 C* → 6 CO2(g)", "steps": [{"step": "O2(g) → O2*", "times": "6", "rev-vdW-DF2": [-0.86, 0.0, 5.2, 5.1, 5.1], "r²SCAN+rVV10": [-0.94, 0.0, 5.2, 5.1, 5.1], "optB88-vdW": [-0.85, 0.0, 5.2, 5.1, 5.1], "RPBE": [-0.02, 0.0, 1.0, 1.2, 1.3]}, {"step": "O2* → 2 O*", "times": "6", "rev-vdW-DF2": [-1.83, 0.33, 9.8, 10.4, 10.8], "r²SCAN+rVV10": [-2.08, 0.36, 9.6, 10.2, 10.7], "optB88-vdW": [-1.83, 0.32, 9.9, 10.5, 10.9], "RPBE": [-1.62, 0.35, 9.6, 10.3, 10.7], "bonds_at_the_saddle": "O–O 2.05 Å", "log10_prefactor": 13.4}, {"step": "C* + O* → CO*", "times": "6", "rev-vdW-DF2": [-1.74, 1.81, -5.8, -2.5, -0.1], "r²SCAN+rVV10": [-1.47, 2.07, -8.6, -4.8, -2.1], "optB88-vdW": [-1.81, 1.81, -5.9, -2.5, -0.2], "RPBE": [-2.13, 1.73, -4.9, -1.8, 0.5], "bonds_at_the_saddle": "C–O 1.90 Å", "log10_prefactor": 13.4}, {"step": "CO* + O* → CO2*", "times": "6", "rev-vdW-DF2": [-0.09, 1.02, 2.1, 4.0, 5.4], "r²SCAN+rVV10": [0.17, 1.14, 0.8, 3.0, 4.5], "optB88-vdW": [-0.21, 0.98, 2.5, 4.4, 5.7], "RPBE": [-0.72, 0.95, 2.9, 4.7, 6.0], "bonds_at_the_saddle": "O–C 1.96 Å", "log10_prefactor": 13.0}, {"step": "CO2* → CO2(g)", "times": "6", "rev-vdW-DF2": [0.17, 0.17, 12.3, 12.5, 12.6], "r²SCAN+rVV10": [0.26, 0.26, 11.4, 11.7, 11.9], "optB88-vdW": [0.23, 0.23, 11.7, 12.0, 12.2], "RPBE": [-0.1, 0.0, 13.0, 13.1, 13.1], "log10_prefactor": 14.0}]}]}, "competing_reactions": {"fastest_steps_of_each_reactant_and_ligand": {"Pt(acac)2*": [{"step": "Pt(acac)2* → Pt(CH3C(O)CHC(CH2)O)(acac)* + H*", "values": "as above"}, {"step": "Pt(acac)2* → Pt(acac)* + acac*", "note": "Its top is the highest of several saddles.", "rev-vdW-DF2": [0.47, 1.03, 4.3, 6.1, 7.5], "r²SCAN+rVV10": [0.54, 1.06, 3.9, 5.8, 7.2], "optB88-vdW": [0.58, 1.06, 4.0, 5.9, 7.3], "RPBE": [-0.31, 0.65, 8.4, 9.5, 10.3], "bonds_at_the_saddle": "Pt–O 3.32 Å", "log10_prefactor": 15.2}, {"step": "Pt(acac)2* + O* → Pt(CH3C(O)CHC(CH2)O)(acac)* + OH*", "rev-vdW-DF2": [-0.33, 0.86, 4.3, 5.7, 6.7], "r²SCAN+rVV10": [-0.42, 0.89, 3.9, 5.4, 6.5], "optB88-vdW": [-0.22, 0.89, 4.0, 5.5, 6.5], "RPBE": [-0.05, 0.92, 3.6, 5.2, 6.2], "bonds_at_the_saddle": "C–H 1.57 Å, H–O 1.09 Å", "log10_prefactor": 13.3}, {"step": "Pt(acac)2* → Pt(acac)2(g)", "rev-vdW-DF2": [2.47, 2.47, -5.4, -0.9, 2.2], "r²SCAN+rVV10": [3.2, 3.2, -13.3, -7.4, -3.3], "optB88-vdW": [2.62, 2.62, -7.1, -2.2, 1.1], "RPBE": [-0.64, 0.0, 13.0, 13.1, 13.1], "log10_prefactor": 20.8}], "O2*": [{"step": "O2* → 2 O*", "values": "as above"}, {"step": "O2* → O2(g)", "rev-vdW-DF2": [0.86, 0.86, 8.1, 9.6, 10.6], "r²SCAN+rVV10": [0.94, 0.94, 7.3, 8.9, 10.1], "optB88-vdW": [0.85, 0.85, 8.3, 9.8, 10.8], "RPBE": [0.02, 0.02, 13.0, 13.1, 13.1], "log10_prefactor": 17.2}], "NH3*": [{"step": "NH3* → NH3(g)", "rev-vdW-DF2": [1.19, 1.19, 3.8, 5.8, 7.1], "r²SCAN+rVV10": [1.36, 1.36, 2.0, 4.2, 5.8], "optB88-vdW": [1.17, 1.17, 4.1, 6.0, 7.3], "RPBE": [0.62, 0.62, 9.9, 10.8, 11.4], "log10_prefactor": 16.2}, {"step": "acac* + NH3* → Hacac* + NH2*", "rev-vdW-DF2": [0.27, 1.0, 2.6, 4.3, 5.4], "r²SCAN+rVV10": [0.26, 1.07, 2.0, 3.7, 5.0], "optB88-vdW": [0.31, 0.97, 2.9, 4.5, 5.7], "RPBE": [0.45, 1.15, 1.0, 3.0, 4.3], "bonds_at_the_saddle": "N–H 1.47 Å, O–H 1.11 Å", "log10_prefactor": 13.1}, {"step": "NH3* + NH* → 2 NH2*", "rev-vdW-DF2": [0.66, 1.1, 1.7, 3.4, 4.7], "r²SCAN+rVV10": [0.67, 1.21, 0.5, 2.5, 3.9], "optB88-vdW": [0.66, 1.09, 1.8, 3.5, 4.8], "RPBE": [0.72, 1.06, 2.1, 3.8, 5.0], "bonds_at_the_saddle": "N–H 1.24 Å, H–N 1.34 Å", "log10_prefactor": 13.1}, {"step": "NH3* → NH2* + H*", "rev-vdW-DF2": [0.56, 1.38, -0.3, 2.0, 3.5], "r²SCAN+rVV10": [0.44, 1.41, -0.7, 1.6, 3.3], "optB88-vdW": [0.65, 1.38, -0.3, 1.9, 3.5], "RPBE": [0.75, 1.41, -0.6, 1.7, 3.3], "bonds_at_the_saddle": "N–H 1.88 Å", "log10_prefactor": 14.1}], "acac*": [{"step": "acac* → CH3C(O)CHC(CH2)O* + H*", "rev-vdW-DF2": [-0.26, 0.74, 6.9, 8.1, 8.9], "r²SCAN+rVV10": [-0.45, 0.66, 7.8, 8.8, 9.5], "optB88-vdW": [-0.17, 0.82, 6.1, 7.4, 8.3], "RPBE": [-0.11, 0.92, 5.0, 6.5, 7.5], "bonds_at_the_saddle": "C–H 1.43 Å", "log10_prefactor": 14.5}, {"step": "acac* + O* → CH3C(O)CHC(CH2)O* + OH*", "rev-vdW-DF2": [-0.23, 0.92, 4.2, 5.7, 6.8], "r²SCAN+rVV10": [-0.3, 0.97, 3.6, 5.3, 6.4], "optB88-vdW": [-0.21, 0.91, 4.3, 5.8, 6.9], "RPBE": [-0.21, 0.9, 4.4, 5.9, 7.0], "bonds_at_the_saddle": "C–H 1.59 Å, H–O 1.10 Å", "log10_prefactor": 13.8}, {"step": "acac* + NH3* → Hacac* + NH2*", "values": "as above"}]}, "the_precursor_alone": {"about": "One dose and purge of the precursor on the clean face at 400 °C, in rev-vdW-DF2's simulation.", "gases_given_off_less_taken_up_per_nm2": {"H2(g)": 4.8, "CO(g)": 3.0, "Pt(acac)2(g)": -0.98, "Hacac(g)": 0.47, "C2H2(g)": 0.12}, "left_on_each_nm2": {"C*": 3.9, "C2*": 0.11}, "one_of_its_routes": "Pt(acac)2(g) → Pt(s) + 7/4 Hacac(g) + 1/2 CO(g) + 3/4 C*", "steps": [{"step": "Pt(acac)2(g) → Pt(acac)2*", "values": "as above"}, {"step": "Pt(acac)2* → Pt(CH3C(O)CHC(CH2)O)(acac)* + H*", "times": "1/4", "values": "as above"}, {"step": "Pt(CH3C(O)CHC(CH2)O)(acac)* → Pt(acac)* + CH3C(O)CHC(CH2)O*", "times": "1/4", "values": "as above"}, {"step": "Pt(acac)2* → Pt(acac)* + acac*", "times": "3/4", "values": "as above"}, {"step": "Pt(acac)* → Pt* + acac*", "rev-vdW-DF2": [0.57, 0.83, 4.2, 5.7, 6.7], "r²SCAN+rVV10": [0.36, 0.67, 5.9, 7.1, 7.9], "optB88-vdW": [0.7, 0.85, 3.9, 5.5, 6.5], "RPBE": [1.42, 1.49, -3.0, -0.4, 1.5], "bonds_at_the_saddle": "Pt–O 3.33 Å", "log10_prefactor": 12.9}, {"step": "CH3C(O)CHC(CH2)O* → CH2C(O)CHC(CH2)O* + H*", "times": "1/4", "values": "as above"}, {"step": "CH2C(O)CHC(CH2)O* → CH2C(O)CHC(CH)O* + H*", "times": "1/4", "values": "as above"}, {"step": "CH2C(O)CHC(CH)O* → CH2C(O)CHCO* + CH*", "times": "1/4", "values": "as above"}, {"step": "CH2C(O)CHCO* → CH2C(CH)O* + CO*", "times": "1/4", "values": "as above"}, {"step": "CH2C(CH)O* → CH2C(C)O* + H*", "times": "1/4", "values": "as above"}, {"step": "CH2C(C)O* → CH2CO* + C*", "times": "1/4", "values": "as above"}, {"step": "CH2CO* → CHCO* + H*", "times": "1/4", "values": "as above"}, {"step": "CHCO* → CO* + CH*", "times": "1/4", "values": "as above"}, {"step": "CO* → CO(g)", "times": "1/2", "values": "as above"}, {"step": "CH* → C* + H*", "times": "1/2", "values": "as above"}, {"step": "acac* + H* → Hacac*", "times": "7/4", "rev-vdW-DF2": [-0.29, 0.36, 10.2, 10.9, 11.4], "r²SCAN+rVV10": [-0.18, 0.54, 8.2, 9.3, 10.0], "optB88-vdW": [-0.33, 0.27, 11.2, 11.7, 12.0], "RPBE": [-0.3, 0.14, 12.5, 12.8, 13.0], "bonds_at_the_saddle": "O–H 1.31 Å", "log10_prefactor": 14.0}, {"step": "Hacac* → Hacac(g)", "times": "7/4", "rev-vdW-DF2": [1.22, 1.22, 6.8, 8.9, 10.4], "r²SCAN+rVV10": [1.67, 1.67, 2.0, 5.0, 7.0], "optB88-vdW": [1.22, 1.22, 6.8, 8.9, 10.4], "RPBE": [-0.52, 0.0, 13.0, 13.1, 13.1], "log10_prefactor": 19.6}, {"step": "Pt* → Pt(s)", "values": "as above"}]}, "by_thermodynamics": {"about": "Each reactant's most favourable overall reaction by itself or with the film, whatever its rate, among the calculated solids and this network's gases, by rev-vdW-DF2's free energy at 300 °C.", "Pt(acac)2": {"reaction": "Pt(acac)2(g) → Pt(s) + 9/2 C(s) + 2 CO2(g) + 7/2 CH4(g)", "electronic energy, and free energy at 200, 300 and 400 °C with each gas at 1 bar, in eV": {"rev-vdW-DF2": [-3.86, -6.95, -7.52, -8.09], "r²SCAN+rVV10": [-3.88, -6.97, -7.55, -8.11], "optB88-vdW": [-3.83, -6.92, -7.5, -8.06], "RPBE": [-3.96, -7.05, -7.63, -8.19]}, "agreement": "The functionals agree on the sign at 300 °C, where they differ by up to 0.13 eV, or 2% of its mean size."}, "O2": {"reaction": "3/2 Pt(s) + O2(g) → 1/2 Pt3O4(s)", "electronic energy, and free energy at 200, 300 and 400 °C with each gas at 1 bar, in eV": {"rev-vdW-DF2": [-1.89, -0.94, -0.76, -0.57], "r²SCAN+rVV10": [-2.03, -1.09, -0.9, -0.72], "optB88-vdW": [-2.13, -1.19, -1.0, -0.82], "RPBE": [-1.02, -0.08, 0.11, 0.29]}, "agreement": "The functionals disagree on the sign at 300 °C, where they differ by up to 1.11 eV, or 160% of its mean size."}, "NH3": {"reaction": "NH3(g) → 3/2 H2(g) + 1/2 N2(g)", "electronic energy, and free energy at 200, 300 and 400 °C with each gas at 1 bar, in eV": {"rev-vdW-DF2": [0.84, -0.01, -0.12, -0.24], "r²SCAN+rVV10": [0.99, 0.14, 0.03, -0.09], "optB88-vdW": [0.77, -0.08, -0.19, -0.31], "RPBE": [0.8, -0.05, -0.16, -0.28]}, "agreement": "The functionals disagree on the sign at 300 °C, where they differ by up to 0.22 eV, or 176% of its mean size."}}, "decomposition_in_the_gas": {"method": "Single points in Gaussian bases in our DFT code, on PBE0-D3(BJ) structures, for the single steps that a search with the learned potential OrbMol-v2 found likeliest. Saddles have transition-state theory's rates, and bonds that break without one a ceiling, from rejoining at every collision. The rates are for 10 Pa of the vapour in 100 Pa of N2, and are forward ones alone, so less is lost where the products rejoin. Surfaces, chains and routes of several steps aren't counted, and can be far faster. Against 5 measured rates of silanes' and aluminium alkyls' eliminations at high pressure, the rates were off by a mean factor of 18.1 in ωB97M-V, 19.8 in PBE0-D3(BJ) and 86.0 in r²SCAN-D4. As free-energy barriers, in ωB97M-V, 8 differences between them of over 0.2 eV (0.68 on average) were 29% off, and 100% had the right sign. So ωB97M-V missed our pass mark (tenfold, with differences under 50% off and 85% right in sign). No transition metal's rate was checked, nor the slowing at low pressure. These rates aren't in the simulation.", "Pt(acac)2": {"fastest_at_400_°C": "Pt(acac)2 → Pt(acac)(CH3) + CH3C(O)CHCO", "log10 of a ceiling on the calculated channels' forward rate per second at 200, 300 and 400 °C": {"ωB97M-V": [-11.1, -5.2, -1.1], "PBE0-D3(BJ)": [-12.0, -6.0, -1.7], "r²SCAN-D4": [-11.6, -5.7, -1.6], "ωB97M(2)": [-12.4, -6.3, -2.0], "CCSD(T)": [-11.7, -5.7, -1.5]}}, "O2": {"fastest_at_400_°C": "O2 → 2 O", "log10 of a ceiling on the calculated channels' forward rate per second at 200, 300 and 400 °C": {"ωB97M-V": [-48.3, -38.7, -32.0], "PBE0-D3(BJ)": [-49.1, -39.4, -32.5], "r²SCAN-D4": [-51.4, -41.2, -34.1], "ωB97M(2)": [-47.9, -38.4, -31.7], "CCSD(T)": [-45.8, -36.6, -30.2]}}, "NH3": {"fastest_at_400_°C": "NH3 → NH2 + H", "log10 of a ceiling on the calculated channels' forward rate per second at 200, 300 and 400 °C": {"ωB97M-V": [-38.2, -29.6, -23.6], "PBE0-D3(BJ)": [-36.8, -28.6, -22.7], "r²SCAN-D4": [-36.3, -28.1, -22.3], "ωB97M(2)": [-38.4, -29.8, -23.8], "CCSD(T)": [-37.9, -29.4, -23.5]}}}}, "simulated_growth": {"about": "Simulated every 25 °C. Growth is the metal's atoms a nm² in the last cycle, and counts from 0.15. It's unlimited, as in chemical vapour deposition, if it's over 30 or if a dose of the precursor by itself still deposits over a quarter as much after 200 to 1,900 s of it, on the shared steps, which lack any traps or routes that this cycle's add. That deposit may then still be changing, by tenfold or more. What one reactant deposits otherwise is named at about that share, and etching is a net loss of the metal. Such rates assume an endless supply of gas. Self-limited growth needn't be saturated, since the cycle may clear the residues that stop a reactant by itself. A window is where growth is self-limited, the metal's share of the deposit is within 9 at.% of the film's, the precursor doesn't go on depositing with its residues, and no foreign solid is named. One is named only if it's favoured at the end of every dose (in unlimited growth, of the precursor's), among the elements and the incomplete set of compounds, nearly all binary, that were calculated. The face also has to hold over one atom a nm² of each of its foreign elements, even if only in whole ligands, so a solid may be favoured within a window too. Of several, the one that gains most for each of its atoms is named, though another may be more stable. Where the cycles swing, and no solid passes that test in all of them, one that passes it in over half of them is named. All four functionals put every checked deposition from a halide, a carbonyl or RuO4 too far uphill, by about half of its enthalpy's mean size, so a lack of growth, or etching, may be false even where they agree.", "doubt": "The precursor's carbon has no sink in the model's main runs, so any that stays shuts the face, and limits the growth by assumption. A lack of deposition by the precursor alone, or a window's upper end, is therefore no sign that it's stable. In the other limit, if its carbon can also become graphite with no barrier, which may be too easy, the precursor alone first goes on depositing at 175 °C in rev-vdW-DF2. Only bare C atoms and chains become graphite, so any other fragments can jam the face, and delay that by over 100 K. PtO2 leaves as fast as its vapour pressure in the model allows at 450 to 500 °C in optB88-vdW. That rate is an upper bound, and the pressure can be several powers of ten off, so any etching, onset or end of growth there is unsure. Up to 400 °C the film is etched as PtO2 in only some functionals (325 and 400 °C in RPBE), so that may be their error. At 325 °C that gas's vapour pressure is about 1e-10 Pa in rev-vdW-DF2, 1e-17 Pa in r²SCAN+rVV10, 1e-11 Pa in optB88-vdW and 1e3 Pa in RPBE.", "rev-vdW-DF2": {"outcomes": {"50 to 100 °C": "no growth of Pt, with solid C favoured", "125 to 200 °C": "self-limited growth, with solid C favoured", "225 to 575 °C": "self-limited growth", "600 to 650 °C": "etching"}, "°C": [100, 150, 200, 250, 300, 350, 400], "Pt in a cycle": [0.14, 0.93, 1.2, 1.9, 2.0, 1.8, 1.6], "Pt from the precursor alone, with no sink for its carbon": [0, 0, 0, 0, 0, 0.0062, 0.0076], "Pt from the precursor alone, if its residues can form solids, and its carbon graphite, with no barrier": [0, 0.097, 10, 140, 1400, 9400, 38000], "C left in broken ligands by its first dose": [14, 10, 8.2, 9.2, 8.1, 5.5, 4.2], "at_100_°C_where_the_cycles_give_no_growth": {"left_on_each_nm2": {"O*": 4.4, "CH*": 4.1, "C*": 0.13}, "most_limiting_step": "CH* + OH* → CHOH*, in the dose and purge of NH3. Its barrier on the bare face is 0.87 eV. Made ten times faster both ways, it raises the growth a few cycles later from 0.14 to 0.29, the most of 44 tried that pile up no residue. Over the last 20 of 200 more cycles the mean growth is 0.29 with that haste, and 0.14 without."}}, "r²SCAN+rVV10": {"outcomes": {"50 to 100 °C": "no growth of Pt, with solid C favoured", "125 to 250 °C": "self-limited growth, with solid C favoured", "275 to 650 °C": "self-limited growth"}, "°C": [100, 150, 200, 250, 300, 350, 400], "Pt in a cycle": [0.033, 0.65, 1.1, 1.6, 1.9, 2.3, 2.2], "Pt from the precursor alone, with no sink for its carbon": [0, 0, 0, 0, 0, 0.046, 0.16], "Pt from the precursor alone, if its residues can form solids, and its carbon graphite, with no barrier": [0, 0.28, 4.6, 66, 580, 3700, 17000], "where_the_layer_swings_from_cycle_to_cycle_so_that_the_last_ones'_mean_is_given": "275 to 300 °C", "C left in broken ligands by its first dose": [14, 14, 8.9, 11, 11, 9.6, 6.6], "at_100_°C_where_the_cycles_give_no_growth": {"left_on_each_nm2": {"O*": 5.9, "CC(O)CHC(O)O*": 2.9, "CH*": 0.52, "CH2C(O)CHC(CH)O*": 0.15}, "most_limiting_step": "OH* + C* → COH*, in the dose and purge of NH3. Its barrier on the bare face is 0.84 eV. Made ten times faster both ways, it raises the growth a few cycles later from 0.033 to 0.22, the most of 29 tried that pile up no residue. Over the last 20 of 200 more cycles the mean growth is 0.22 with that haste, and 0.033 without."}}, "optB88-vdW": {"outcomes": {"50 to 75 °C": "no growth of Pt, with solid C favoured", "100 to 200 °C": "self-limited growth, with solid C favoured", "225 to 375 °C": "self-limited growth", "400 to 550 °C": "unlimited growth, with solid C favoured", "575 to 650 °C": "etching"}, "°C": [100, 150, 200, 250, 300, 350, 400], "Pt in a cycle": [0.17, 1.6, 2.8, 4.8, 5.1, 4.7, 4.3], "Pt from the precursor alone, with no sink for its carbon": [0, 0.0085, 0, 0, 0.048, 0.55, 1.2], "Pt from the precursor alone, if its residues can form solids, and its carbon graphite, with no barrier": [0, 0.018, 0.24, 39, 320, 6200, 60000], "C left in broken ligands by its first dose": [15, 14, 8.6, 9.8, 9.4, 6.2, 4.0], "at_75_°C_where_the_cycles_give_no_growth": {"left_on_each_nm2": {"O*": 4.9, "CH2C(O)CHC(CH)O*": 1.6, "PtO2*": 0.8, "PtO(acac)*": 0.66}, "most_limiting_step": "CH2C(O)CHC(CH)O* → CH2C(O)CHCO* + CH*, in the dose and purge of NH3. Its barrier on the bare face is 0.91 eV. Made ten times faster both ways, it raises the growth a few cycles later from 0.0044 to 0.035, the most of 6 tried that pile up no residue. Over the last 20 of 200 more cycles the mean growth is 0.009 with that haste, and 0.0043 without."}}, "RPBE": {"outcomes": {"50 to 275 °C": "no growth of Pt", "300 to 325 °C": "etching", "350 to 375 °C": "no growth of Pt", "400 to 650 °C": "etching"}, "°C": [100, 150, 200, 250, 300, 350, 400], "Pt in a cycle": [0, 0, 0, -0.039, -0.21, -0.097, -0.18], "Pt from the precursor alone, with no sink for its carbon": [0, 0, 0, 0, 0, 0, 0], "Pt from the precursor alone, if its residues can form solids, and its carbon graphite, with no barrier": [0, 0, 0, 0, 0, 0, 0], "still_changing_in_the_last_cycle": "325 to 350 °C", "C left in broken ligands by its first dose": [0, 0, 0, 0, 0, 0, 0], "at_375_°C_where_the_cycles_give_no_growth": {"left_on_each_nm2": {"N*": 2.4}}}, "rev-vdW-DF2, if every adsorbate crowds every other": {"50 to 125 °C": "no growth of Pt, with solid C favoured", "150 to 175 °C": "self-limited growth, with solid C favoured", "200 to 250 °C": "no growth of Pt, with solid Pt3O4 favoured", "275 to 550 °C": "self-limited growth", "575 °C": "no growth of Pt", "600 to 650 °C": "etching"}}, "one_simulated_cycle": {"about": "Cycle 4 of rev-vdW-DF2's simulation at 325 °C, on each nm². Only the largest amounts are given.", "doses": [{"dose": "Pt(acac)2", "gases_given_off_less_taken_up": {"H2(g)": 7.6, "CO(g)": 6.5, "HCN(g)": 4.0, "Pt(acac)2(g)": -1.9, "Hacac(g)": 0.62, "C2H2(g)": 0.047}, "left_after_its_purge": {"C*": 2.6, "CH2C*": 1.0, "N*": 0.74, "CH*": 0.34, "CHC*": 0.25}}, {"dose": "O2", "gases_given_off_less_taken_up": {"O2(g)": -7.8, "CO2(g)": 4.8, "H2O(g)": 1.3, "H2(g)": 0.021, "CO(g)": 0.0067, "HCN(g)": 0.0065}, "left_after_its_purge": {"O*": 4.5, "CN*": 0.73}}, {"dose": "NH3", "gases_given_off_less_taken_up": {"NH3(g)": -5.5, "H2O(g)": 4.4, "H2(g)": 3.4, "HCN(g)": 0.72, "N2(g)": 0.35, "O2(g)": 0.027}, "left_after_its_purge": {"N*": 4.8}}]}, "simulated_window_up_to_400_°C": {"rev-vdW-DF2": "225 to 400 °C", "r²SCAN+rVV10": "275 to 400 °C", "optB88-vdW": "225 to 375 °C", "RPBE": "none", "agreement": "The functionals disagree on whether there is one.", "rev-vdW-DF2, if every adsorbate crowds every other": "275 to 400 °C", "rev-vdW-DF2, if the steps whose tops weren't found have no barrier": "225 to 400 °C", "what the precursor's own deposition leaves of each window if its carbon can also become graphite with no barrier": {"rev-vdW-DF2": "none", "r²SCAN+rVV10": "none", "optB88-vdW": "none"}, "caveat": "Within rev-vdW-DF2's window, a long dose of the precursor by itself favours solid C. It might go on decomposing on that solid, which the model can't show, so a real window may end far lower.", "solids_within_a_cycle": "At 325 °C rev-vdW-DF2 favours solid C after Pt(acac)2, by 1.08 eV an atom; and Pt3O4 after O2, by 0.10 eV an atom. The model keeps such atoms on top, for another dose to remove, so a real film may be less pure, or that solid.", "self-limited growth, without the window's other conditions": {"rev-vdW-DF2": "125 to 400 °C", "r²SCAN+rVV10": "125 to 400 °C", "optB88-vdW": "100 to 375 °C", "RPBE": "none"}}}